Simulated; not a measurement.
{"material": "amorphous Hf₂La₂O₇ on GaAs", "family": "amorphous insulators on silicon, germanium and other cubic channels", "design": {"channel": "GaAs", "host": "Hf", "guest": "La", "share": 0.5, "nitrogen": 0}, "what": "one periodic stack of amorphous Hf₂La₂O₇ and GaAs(001), with two interfaces", "formula": "Ga48Hf22La22As40O89", "method": "A stack is periodic, with two abrupt interfaces on GaAs(001), and has no native oxide, interlayer, hydrogen or fixed charge. Both of the channel's faces end in Ga. The insulator has just enough extra anions to take the electrons of the faces' cut bonds. The insulator was melted and quenched between the faces by the learned potential PET-MAD, with every mass set to 25 u, under restraints that keep the channel whole, its back bonds free of anions, the anions apart and the film unpolarised. Then r²SCAN relaxed it for up to about eight steps at one k-point, with the channel's inner planes held, and lined up the two sides by the potentials at their atoms. The insulator's edges are medians over 6 cells of the glass alone, which PET-MAD quenched and r²SCAN relaxed. They are from PBE0 with 1/ε∞ of exact exchange, in one snapshot of PET-MAD's zero-point and 300 K vibrations. The channel's edges are HSE06's at r²SCAN's lattice, with the valence edge raised as spin–orbit coupling raises r²SCAN's. The code is our DFT code, but for the channel's lattice and spin–orbit shift and the glass's ε∞, which are VASP's.", "check_against_measurements": {"summary": "This method failed its check, against internal photoemission from one group on 12 channels and photoemission from seven groups on silicon. Between channels, a change in the insulator's conduction edge over the channel's valence edge was 0.68 eV off (root mean square), where 0.5 was allowed and predicting no change gives 0.70. A change of insulator was 0.69 eV off for electrons, against 0.64, and 0.87 for holes, against 0.92. Without silica, both were about twice as far off as predicting no change. Against internal photoemission, the conduction edges of insulators other than silica lay 0.5 eV too low on silicon, on average, and 0.5 eV too high on germanium. Barriers for holes were 0.7 eV too high on average, and Al₂O₃'s and HfO₂'s on silicon 0.9 to 2.3 eV too high. Nine of the alloy channels weren't compared, SiGe among them. The channel's gap, which the barrier for electrons subtracts, is unchecked, as are the density, the permittivity and the bonds.", "properties": {}}, "caveats": ["The potential feels no long-range field, and it sets where the ions near the interface end up, and so the interface's dipole. Melting eight pairs again in r²SCAN moved their mean barriers by up to 0.7 eV, and the standard errors leave that out.", "A stack has a gap if r²SCAN gives it over 0.3 eV at its one k-point. The others are averaged in, and the mean is unsound if they are the majority.", "By our own rule, a cell is partly crystallised if its cations' strongest Bragg peak is over half a perfect crystal's. Glassy ones have 0.15 to 0.4 of it, and some lie between.", "The hybrid's gaps of these glasses can miss those of real films by about 2 eV either way. Silica's is 9.9 eV against a measured 8.9 (Afanas'ev and Stesmans, 2000)."], "against_photoemission": "This very pair wasn't compared. In the check's AlLaO₃ on GaAs, the insulator's conduction edge over the channel's valence edge is 0.48 eV above one group's measured value, and the barrier for holes is 0.13 eV below what follows from that group's gap of the insulator. This design may miss by another amount.", "this_stack": {"electron_barrier_ev": 1.829, "hole_barrier_ev": 2.704, "r2scan_gap_at_one_k_point_ev": 1.421}, "mean_of_all_stacks": {"electron_barrier_ev": 1.934, "hole_barrier_ev": 2.599, "percent_with_a_gap": 100.0}, "partly_crystallised": false, "strongest_bragg_peak_of_the_cations": 0.197, "mean_atom_of_the_channel_faces": {"bonds_to_insulator_anions": 1.938, "bonds_to_insulator_cations": 0.0, "bonds_along_the_face": 0.0, "share_with_under_four_bonds": 0.062}, "largest_force_left_ev_angstrom": 0.062, "quench_ps": 13.8, "structure_from_learned_potential": {"lattice_angstrom": [[11.336, 0.0, 0.0], [0.0, 11.336, 0.0], [0.0, 0.0, 32.485]], "sites_fractional": [["Ga", 0.9751, 0.9841, 0.4238], ["Ga", 0.2585, 0.2668, 0.4394], ["Ga", 0.9782, 0.4822, 0.4416], ["Ga", 0.2906, 0.7679, 0.4398], ["Ga", 0.5027, 0.9702, 0.4461], ["Ga", 0.7591, 0.2555, 0.4226], ["Ga", 0.4523, 0.4886, 0.4455], ["Ga", 0.7723, 0.771, 0.4368], ["As", 0.1252, 0.3818, 0.3951], ["As", 0.3848, 0.1224, 0.4011], ["As", 0.1366, 0.8733, 0.396], ["As", 0.3782, 0.6271, 0.3923], ["As", 0.6101, 0.3862, 0.3965], ["As", 0.8808, 0.1281, 0.3826], ["As", 0.6277, 0.8742, 0.3937], ["As", 0.8823, 0.6287, 0.3952], ["Ga", 0.0124, 0.2612, 0.347], ["Ga", 0.2573, 0.0068, 0.352], ["Ga", 0.0049, 0.7499, 0.3498], ["Ga", 0.2482, 0.5026, 0.3499], ["Ga", 0.4988, 0.2493, 0.3521], ["Ga", 0.7454, 0.9964, 0.3467], ["Ga", 0.5036, 0.7493, 0.3488], ["Ga", 0.7467, 0.5034, 0.3518], ["As", 0.125, 0.125, 0.3054], ["As", 0.375, 0.375, 0.3054], ["As", 0.125, 0.625, 0.3054], ["As", 0.375, 0.875, 0.3054], ["As", 0.625, 0.125, 0.3054], ["As", 0.875, 0.375, 0.3054], ["As", 0.625, 0.625, 0.3054], ["As", 0.875, 0.875, 0.3054], ["Ga", 0.0, 0.0, 0.2617], ["Ga", 0.25, 0.25, 0.2617], ["Ga", 0.0, 0.5, 0.2617], ["Ga", 0.25, 0.75, 0.2617], ["Ga", 0.5, 0.0, 0.2617], ["Ga", 0.75, 0.25, 0.2617], ["Ga", 0.5, 0.5, 0.2617], ["Ga", 0.75, 0.75, 0.2617], ["As", 0.125, 0.375, 0.2181], ["As", 0.375, 0.125, 0.2181], ["As", 0.125, 0.875, 0.2181], ["As", 0.375, 0.625, 0.2181], ["As", 0.625, 0.375, 0.2181], ["As", 0.875, 0.125, 0.2181], ["As", 0.625, 0.875, 0.2181], ["As", 0.875, 0.625, 0.2181], ["Ga", 0.0, 0.25, 0.1745], ["Ga", 0.25, 0.0, 0.1745], ["Ga", 0.0, 0.75, 0.1745], ["Ga", 0.25, 0.5, 0.1745], ["Ga", 0.5, 0.25, 0.1745], ["Ga", 0.75, 0.0, 0.1745], ["Ga", 0.5, 0.75, 0.1745], ["Ga", 0.75, 0.5, 0.1745], ["As", 0.125, 0.125, 0.1309], ["As", 0.375, 0.375, 0.1309], ["As", 0.125, 0.625, 0.1309], ["As", 0.375, 0.875, 0.1309], ["As", 0.625, 0.125, 0.1309], ["As", 0.875, 0.375, 0.1309], ["As", 0.625, 0.625, 0.1309], ["As", 0.875, 0.875, 0.1309], ["Ga", 0.9975, 0.0014, 0.0844], ["Ga", 0.2465, 0.2557, 0.0885], ["Ga", 0.003, 0.5037, 0.0853], ["Ga", 0.2448, 0.7507, 0.0836], ["Ga", 0.4976, 0.9991, 0.0901], ["Ga", 0.7536, 0.2516, 0.0868], ["Ga", 0.5062, 0.4939, 0.0887], ["Ga", 0.7535, 0.7457, 0.0877], ["As", 0.1402, 0.385, 0.0404], ["As", 0.3643, 0.1177, 0.0499], ["As", 0.1135, 0.8818, 0.0331], ["As", 0.386, 0.6157, 0.0444], ["As", 0.6228, 0.3649, 0.0416], ["As", 0.8744, 0.1341, 0.0397], ["As", 0.6243, 0.8783, 0.0483], ["As", 0.8707, 0.6239, 0.0401], ["Ga", 0.0235, 0.2481, 0.9986], ["Ga", 0.2275, 0.0427, 0.9972], ["Ga", 0.9386, 0.7933, 0.9939], ["Ga", 0.3288, 0.4519, 0.9986], ["Ga", 0.5002, 0.2148, 0.0049], ["Ga", 0.7206, 0.0177, 0.0031], ["Ga", 0.5228, 0.7363, 0.0056], ["Ga", 0.7194, 0.51, 0.9974], ["La", 0.0623, 0.2103, 0.6457], ["La", 0.8281, 0.2968, 0.7405], ["Hf", 0.3082, 0.9648, 0.8457], ["O", 0.6882, 0.6063, 0.8517], ["O", 0.0166, 0.6262, 0.8281], ["O", 0.9273, 0.1176, 0.5149], ["O", 0.6393, 0.744, 0.5952], ["O", 0.1004, 0.8737, 0.7332], ["O", 0.3154, 0.7866, 0.6932], ["O", 0.6422, 0.97, 0.9054], ["O", 0.8037, 0.1678, 0.9231], ["O", 0.3964, 0.7042, 0.5594], ["O", 0.2591, 0.4377, 0.5548], ["Hf", 0.8474, 0.3388, 0.9126], ["Hf", 0.1726, 0.8555, 0.6691], ["Hf", 0.4775, 0.9631, 0.9293], ["La", 0.1464, 0.6997, 0.776], ["O", 0.22, 0.6921, 0.4822], ["O", 0.7464, 0.714, 0.4872], ["O", 0.8252, 0.9149, 0.9705], ["La", 0.0332, 0.7877, 0.8773], ["O", 0.6468, 0.9922, 0.7998], ["La", 0.4897, 0.8397, 0.6409], ["O", 0.5789, 0.0847, 0.9774], ["La", 0.2179, 0.333, 0.7457], ["O", 0.7394, 0.4652, 0.942], ["O", 0.358, 0.6442, 0.7689], ["O", 0.6647, 0.463, 0.7479], ["Hf", 0.5224, 0.3769, 0.7713], ["O", 0.8186, 0.6574, 0.6588], ["O", 0.8735, 0.9084, 0.46], ["O", 0.9975, 0.0701, 0.7917], ["O", 0.347, 0.3802, 0.4651], ["O", 0.8643, 0.3643, 0.4472], ["Hf", 0.8246, 0.9911, 0.9111], ["La", 0.83, 0.2994, 0.5127], ["La", 0.5055, 0.0541, 0.7529], ["O", 0.7313, 0.1618, 0.4675], ["O", 0.6035, 0.9652, 0.4926], ["O", 0.833, 0.8305, 0.8836], ["O", 0.9753, 0.6416, 0.7383], ["La", 0.7387, 0.6841, 0.9181], ["O", 0.9482, 0.7018, 0.9471], ["O", 0.5417, 0.6644, 0.6786], ["O", 0.7018, 0.3415, 0.8719], ["O", 0.1833, 0.4082, 0.8795], ["La", 0.8209, 0.6093, 0.7932], ["O", 0.4324, 0.3657, 0.8816], ["O", 0.2766, 0.1076, 0.5487], ["O", 0.156, 0.6675, 0.555], ["O", 0.5227, 0.6062, 0.9097], ["Hf", 0.8023, 0.7854, 0.6023], ["La", 0.6279, 0.1476, 0.8569], ["O", 0.853, 0.4123, 0.5679], ["O", 0.7977, 0.9147, 0.6483], ["O", 0.3606, 0.3264, 0.7972], ["O", 0.4501, 0.8007, 0.9586], ["O", 0.395, 0.8484, 0.8841], ["O", 0.2745, 0.8895, 0.6212], ["O", 0.8308, 0.0677, 0.8482], ["O", 0.0038, 0.9971, 0.8973], ["O", 0.4325, 0.0805, 0.8815], ["La", 0.798, 0.374, 0.6302], ["O", 0.9404, 0.495, 0.8916], ["O", 0.1556, 0.1861, 0.473], ["O", 0.8525, 0.4563, 0.6984], ["O", 0.271, 0.2694, 0.6356], ["O", 0.3309, 0.038, 0.9527], ["O", 0.4896, 0.9427, 0.5738], ["La", 0.5789, 0.7581, 0.5238], ["La", 0.9963, 0.7469, 0.5121], ["O", 0.0108, 0.4298, 0.6384], ["O", 0.5955, 0.2312, 0.7906], ["O", 0.63, 0.199, 0.7074], ["Hf", 0.7205, 0.0644, 0.6753], ["O", 0.5055, 0.4949, 0.819], ["La", 0.8808, 0.8142, 0.7098], ["O", 0.0443, 0.2246, 0.7217], ["O", 0.2596, 0.1138, 0.7477], ["O", 0.1988, 0.1112, 0.8563], ["O", 0.8002, 0.8923, 0.5507], ["O", 0.4637, 0.5827, 0.492], ["O", 0.1643, 0.5129, 0.7066], ["O", 0.4632, 0.2518, 0.5808], ["O", 0.1029, 0.9353, 0.5233], ["O", 0.337, 0.6234, 0.8567], ["O", 0.6203, 0.4373, 0.6565], ["Hf", 0.3048, 0.5934, 0.5259], ["O", 0.9673, 0.3513, 0.9593], ["O", 0.4068, 0.9219, 0.7994], ["Hf", 0.5819, 0.4711, 0.8757], ["La", 0.2867, 0.8841, 0.5509], ["O", 0.3935, 0.866, 0.4692], ["Hf", 0.006, 0.5597, 0.6833], ["Hf", 0.3555, 0.6804, 0.9173], ["O", 0.9753, 0.277, 0.8663], ["Hf", 0.8204, 0.9827, 0.7921], ["O", 0.1772, 0.8578, 0.8304], ["Hf", 0.1045, 0.1122, 0.5231], ["Hf", 0.7743, 0.0158, 0.5059], ["La", 0.3641, 0.5943, 0.701], ["Hf", 0.5544, 0.1034, 0.571], ["O", 0.8778, 0.825, 0.7889], ["O", 0.1734, 0.4658, 0.8005], ["O", 0.3959, 0.3153, 0.9756], ["O", 0.9163, 0.6816, 0.573], ["La", 0.0807, 0.5365, 0.9443], ["O", 0.0564, 0.7243, 0.6617], ["O", 0.1041, 0.0253, 0.6747], ["La", 0.2923, 0.226, 0.9151], ["O", 0.4187, 0.3824, 0.7194], ["O", 0.6486, 0.6539, 0.9845], ["O", 0.607, 0.1172, 0.6282], ["La", 0.4789, 0.7188, 0.816], ["Hf", 0.0203, 0.1139, 0.8521], ["Hf", 0.0306, 0.4445, 0.8399], ["O", 0.7264, 0.6975, 0.7381], ["O", 0.7079, 0.1395, 0.5477], ["Hf", 0.1022, 0.0557, 0.7381], ["O", 0.1804, 0.7089, 0.9175], ["O", 0.1408, 0.1629, 0.9722], ["La", 0.4931, 0.2829, 0.6581], ["O", 0.5738, 0.963, 0.6941], ["O", 0.8479, 0.194, 0.6615], ["O", 0.0011, 0.5251, 0.4954], ["O", 0.8177, 0.0265, 0.731], ["O", 0.9145, 0.409, 0.7941], ["Hf", 0.6893, 0.5774, 0.6944], ["La", 0.0437, 0.5015, 0.5687], ["Hf", 0.2841, 0.2713, 0.5749], ["O", 0.2943, 0.5394, 0.9524], ["O", 0.0968, 0.2383, 0.5711], ["Hf", 0.3181, 0.4501, 0.8403]]}, "structure_after_r2scan": {"lattice_angstrom": [[11.336, 0.0, 0.0], [0.0, 11.336, 0.0], [0.0, 0.0, 32.485]], "sites_fractional": [["Ga", 0.9765, 0.9876, 0.4253], ["Ga", 0.2593, 0.263, 0.4378], ["Ga", 0.9785, 0.4807, 0.441], ["Ga", 0.2881, 0.7686, 0.439], ["Ga", 0.5027, 0.9673, 0.4451], ["Ga", 0.7588, 0.2536, 0.421], ["Ga", 0.4522, 0.4862, 0.445], ["Ga", 0.7744, 0.7701, 0.4357], ["As", 0.1261, 0.3814, 0.3947], ["As", 0.3865, 0.1204, 0.4002], ["As", 0.1358, 0.8751, 0.3958], ["As", 0.3778, 0.6267, 0.3922], ["As", 0.6101, 0.3856, 0.396], ["As", 0.882, 0.1268, 0.3818], ["As", 0.6279, 0.872, 0.393], ["As", 0.8843, 0.6285, 0.3944], ["Ga", 0.0131, 0.2614, 0.347], ["Ga", 0.2575, 0.0072, 0.3518], ["Ga", 0.0054, 0.7508, 0.3498], ["Ga", 0.2487, 0.503, 0.3498], ["Ga", 0.4987, 0.2493, 0.3518], ["Ga", 0.7453, 0.9956, 0.3469], ["Ga", 0.5028, 0.7484, 0.3487], ["Ga", 0.7475, 0.5032, 0.3518], ["As", 0.125, 0.125, 0.3054], ["As", 0.375, 0.375, 0.3054], ["As", 0.125, 0.625, 0.3054], ["As", 0.375, 0.875, 0.3054], ["As", 0.625, 0.125, 0.3054], ["As", 0.875, 0.375, 0.3054], ["As", 0.625, 0.625, 0.3054], ["As", 0.875, 0.875, 0.3054], ["Ga", 0.0, 0.0, 0.2617], ["Ga", 0.25, 0.25, 0.2617], ["Ga", 0.0, 0.5, 0.2617], ["Ga", 0.25, 0.75, 0.2617], ["Ga", 0.5, 0.0, 0.2617], ["Ga", 0.75, 0.25, 0.2617], ["Ga", 0.5, 0.5, 0.2617], ["Ga", 0.75, 0.75, 0.2617], ["As", 0.125, 0.375, 0.2181], ["As", 0.375, 0.125, 0.2181], ["As", 0.125, 0.875, 0.2181], ["As", 0.375, 0.625, 0.2181], ["As", 0.625, 0.375, 0.2181], ["As", 0.875, 0.125, 0.2181], ["As", 0.625, 0.875, 0.2181], ["As", 0.875, 0.625, 0.2181], ["Ga", 0.0, 0.25, 0.1745], ["Ga", 0.25, 0.0, 0.1745], ["Ga", 0.0, 0.75, 0.1745], ["Ga", 0.25, 0.5, 0.1745], ["Ga", 0.5, 0.25, 0.1745], ["Ga", 0.75, 0.0, 0.1745], ["Ga", 0.5, 0.75, 0.1745], ["Ga", 0.75, 0.5, 0.1745], ["As", 0.125, 0.125, 0.1309], ["As", 0.375, 0.375, 0.1309], ["As", 0.125, 0.625, 0.1309], ["As", 0.375, 0.875, 0.1309], ["As", 0.625, 0.125, 0.1309], ["As", 0.875, 0.375, 0.1309], ["As", 0.625, 0.625, 0.1309], ["As", 0.875, 0.875, 0.1309], ["Ga", 0.9965, 0.0002, 0.0842], ["Ga", 0.2467, 0.2544, 0.0887], ["Ga", 0.001, 0.5048, 0.0848], ["Ga", 0.2427, 0.7512, 0.0837], ["Ga", 0.4964, 0.9994, 0.0901], ["Ga", 0.7529, 0.2513, 0.0867], ["Ga", 0.5052, 0.4942, 0.0884], ["Ga", 0.752, 0.7458, 0.0875], ["As", 0.1357, 0.3818, 0.0409], ["As", 0.3595, 0.1136, 0.0499], ["As", 0.1083, 0.8784, 0.0326], ["As", 0.3791, 0.6131, 0.0449], ["As", 0.6196, 0.3623, 0.0411], ["As", 0.8694, 0.1298, 0.0399], ["As", 0.6203, 0.8758, 0.0481], ["As", 0.8635, 0.6195, 0.039], ["Ga", 0.0139, 0.2468, 0.9993], ["Ga", 0.2185, 0.0424, 0.9973], ["Ga", 0.9302, 0.7892, 0.9936], ["Ga", 0.3201, 0.4483, 0.9993], ["Ga", 0.4943, 0.2126, 0.0053], ["Ga", 0.7144, 0.0153, 0.0025], ["Ga", 0.5151, 0.7338, 0.0067], ["Ga", 0.7086, 0.506, 0.9944], ["La", 0.0674, 0.2084, 0.6471], ["La", 0.8218, 0.2913, 0.7404], ["Hf", 0.3026, 0.9639, 0.8469], ["O", 0.6878, 0.6007, 0.8538], ["O", 0.0102, 0.6201, 0.8309], ["O", 0.9288, 0.1153, 0.5117], ["O", 0.6399, 0.739, 0.5934], ["O", 0.1002, 0.8664, 0.7329], ["O", 0.3187, 0.7831, 0.6918], ["O", 0.6366, 0.9537, 0.908], ["O", 0.7902, 0.1627, 0.9227], ["O", 0.3976, 0.7093, 0.557], ["O", 0.2623, 0.4381, 0.5548], ["Hf", 0.8379, 0.3329, 0.9116], ["Hf", 0.1736, 0.8486, 0.6688], ["Hf", 0.4701, 0.9607, 0.9312], ["La", 0.1407, 0.6968, 0.7791], ["O", 0.2179, 0.6902, 0.4809], ["O", 0.7482, 0.7077, 0.4854], ["O", 0.8207, 0.912, 0.9706], ["La", 0.0283, 0.7834, 0.8797], ["O", 0.6478, 0.9862, 0.7998], ["La", 0.4857, 0.8266, 0.6392], ["O", 0.5718, 0.082, 0.9773], ["La", 0.2168, 0.3283, 0.7484], ["O", 0.714, 0.4612, 0.9374], ["O", 0.3533, 0.6444, 0.773], ["O", 0.6607, 0.4566, 0.7493], ["Hf", 0.5185, 0.3739, 0.7751], ["O", 0.8151, 0.6532, 0.6582], ["O", 0.8725, 0.9058, 0.4588], ["O", 0.9967, 0.063, 0.7921], ["O", 0.3497, 0.3745, 0.4633], ["O", 0.8632, 0.3647, 0.4447], ["Hf", 0.8199, 0.988, 0.9114], ["La", 0.8319, 0.2995, 0.5108], ["La", 0.5058, 0.0421, 0.7524], ["O", 0.731, 0.1585, 0.4653], ["O", 0.6053, 0.9588, 0.4907], ["O", 0.8285, 0.8307, 0.8816], ["O", 0.9742, 0.6323, 0.7391], ["La", 0.7221, 0.6969, 0.9174], ["O", 0.9334, 0.6978, 0.9467], ["O", 0.5382, 0.6517, 0.6781], ["O", 0.6967, 0.333, 0.8696], ["O", 0.1778, 0.3988, 0.8816], ["La", 0.8153, 0.6034, 0.7939], ["O", 0.4299, 0.3661, 0.8854], ["O", 0.2784, 0.1113, 0.5463], ["O", 0.1563, 0.6641, 0.5541], ["O", 0.5107, 0.6185, 0.9044], ["Hf", 0.802, 0.7832, 0.6013], ["La", 0.6229, 0.139, 0.8568], ["O", 0.853, 0.4058, 0.5676], ["O", 0.8003, 0.911, 0.6475], ["O", 0.3569, 0.3247, 0.8006], ["O", 0.4395, 0.7986, 0.9605], ["O", 0.3808, 0.8473, 0.8865], ["O", 0.2698, 0.8815, 0.6195], ["O", 0.828, 0.0623, 0.8487], ["O", 0.9988, 0.9943, 0.899], ["O", 0.4297, 0.0774, 0.8831], ["La", 0.7956, 0.3583, 0.6296], ["O", 0.9352, 0.4852, 0.8935], ["O", 0.1539, 0.1807, 0.4701], ["O", 0.8501, 0.4498, 0.6982], ["O", 0.2714, 0.2673, 0.6359], ["O", 0.323, 0.0371, 0.9537], ["O", 0.4933, 0.9522, 0.5773], ["La", 0.5837, 0.7538, 0.522], ["La", 0.9997, 0.7456, 0.5115], ["O", 0.0104, 0.4238, 0.6384], ["O", 0.5856, 0.2235, 0.7916], ["O", 0.6346, 0.1897, 0.7095], ["Hf", 0.7239, 0.0591, 0.6756], ["O", 0.5011, 0.4927, 0.8229], ["La", 0.8807, 0.8055, 0.7096], ["O", 0.0511, 0.2175, 0.7232], ["O", 0.2638, 0.1053, 0.7495], ["O", 0.1938, 0.1109, 0.8572], ["O", 0.7968, 0.892, 0.55], ["O", 0.4633, 0.5805, 0.4912], ["O", 0.1649, 0.5035, 0.7075], ["O", 0.4631, 0.2517, 0.5825], ["O", 0.1057, 0.9365, 0.5226], ["O", 0.3155, 0.6221, 0.8596], ["O", 0.6216, 0.427, 0.6569], ["Hf", 0.3039, 0.5952, 0.5256], ["O", 0.9457, 0.3488, 0.9619], ["O", 0.4068, 0.9194, 0.8024], ["Hf", 0.5822, 0.467, 0.8806], ["La", 0.2926, 0.8915, 0.5495], ["O", 0.3913, 0.8664, 0.4681], ["Hf", 0.0079, 0.5514, 0.6843], ["Hf", 0.3419, 0.6803, 0.9202], ["O", 0.9682, 0.2697, 0.8673], ["Hf", 0.8213, 0.9746, 0.7926], ["O", 0.1698, 0.8584, 0.8318], ["Hf", 0.1054, 0.113, 0.5218], ["Hf", 0.7739, 0.0154, 0.5045], ["La", 0.3635, 0.5913, 0.706], ["Hf", 0.5621, 0.11, 0.5732], ["O", 0.8766, 0.8164, 0.7887], ["O", 0.1691, 0.4615, 0.8029], ["O", 0.3902, 0.3135, 0.9768], ["O", 0.9188, 0.6821, 0.5723], ["La", 0.0683, 0.5307, 0.9464], ["O", 0.059, 0.7146, 0.6623], ["O", 0.1128, 0.0212, 0.6754], ["La", 0.2881, 0.2252, 0.9161], ["O", 0.4177, 0.3772, 0.7225], ["O", 0.6364, 0.649, 0.9838], ["O", 0.6303, 0.1383, 0.6276], ["La", 0.4725, 0.7139, 0.8242], ["Hf", 0.016, 0.1082, 0.8528], ["Hf", 0.0254, 0.4389, 0.8411], ["O", 0.7242, 0.6908, 0.7373], ["O", 0.7092, 0.1431, 0.545], ["Hf", 0.1065, 0.0488, 0.7388], ["O", 0.1682, 0.709, 0.9232], ["O", 0.1321, 0.1633, 0.9728], ["La", 0.4918, 0.2782, 0.6607], ["O", 0.5681, 0.9639, 0.6887], ["O", 0.8551, 0.1878, 0.6652], ["O", 0.0, 0.5203, 0.4952], ["O", 0.8155, 0.0137, 0.7313], ["O", 0.9102, 0.404, 0.7955], ["Hf", 0.6892, 0.5701, 0.694], ["La", 0.0425, 0.4978, 0.569], ["Hf", 0.2843, 0.2718, 0.5751], ["O", 0.2866, 0.5337, 0.9527], ["O", 0.0978, 0.2386, 0.5704], ["Hf", 0.3134, 0.4481, 0.8436]]}, "definitions": "The barrier for holes is the channel's valence edge less the insulator's, and that for electrons is the insulator's conduction edge less the channel's. By our own rule, the glass's valence edge passes over one filled level for every 20 anions, which in oxides usually puts it 0.2 to 0.7 eV under the highest, and with nitrogen can put it further. Its conduction edge passes over up to as many empty levels that are spread over fewer than ten atoms.", "run_times": ["r²SCAN and HSE06 on the channel's crystal in our DFT code (8 atoms): 46 s on 16 vCPUs (Intel Xeon).", "melt, quench and vibrations of the glass with PET-MAD, 6 runs (99 atoms): 818 to 2,254 s each on 4 vCPUs (AMD EPYC, Intel Xeon).", "r²SCAN relaxation of the glass in our DFT code, 6 runs (99 atoms): 129 to 934 s each on 16 vCPUs (AMD EPYC, Intel Xeon).", "levels of the glass in our DFT code, once with HSE06 and twice with dielectric-dependent PBE0, 6 runs (99 atoms): 466 to 1,230 s each on 16 vCPUs (AMD EPYC, Intel Xeon).", "melt and quench of the insulator on the channel with PET-MAD, 10 runs (221 atoms): 683 to 1,491 s each on 16 vCPUs (AMD EPYC, Intel Xeon).", "r²SCAN relaxation of the stack in our DFT code, 10 runs (221 atoms): 325 to 814 s each on 16 vCPUs (AMD EPYC, Intel Xeon)."]}